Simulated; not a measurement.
{"formula": "CsNaZn2P2", "space_group": "P-3m1", "property": "band gap under pressure", "method": {"name": "r²SCAN, from cells of slightly less and more volume with the shape and atoms relaxed, at 0 K", "program": "dft", "known_error": "In our tests of r²SCAN on nine mostly stiff crystals without moments, the gap's dE/d ln V was on average 1.0 eV from the measured one and its dE/dP 7 meV per GPa, though a soft crystal's error per GPa can be many times that."}, "caution": "Some of these results are doubtful; see the notes after them.", "values": {"gap_slope_with_pressure_meV_per_GPa": -4.0, "gap_slope_with_log_volume_eV": 0.15, "least_direct_gap_slope_with_log_volume_eV": -3.78, "hydrostatic_bulk_modulus_GPa": 37.1}, "structure": {"cell": {"a": 4.053, "c": 10.091}, "sites": [["Cs", "1a", 0, 0, 0], ["Na", "1b", 0, 0, 0.5], ["Zn", "2d", "1/3", "2/3", 0.2945], ["P", "2d", "1/3", "2/3", 0.7117]], "relaxed_in": "r²SCAN", "starting_structure": "a calculated one from the Open Quantum Materials Database"}, "ground_state": {"method": "r²SCAN", "program": "dft", "energy_above_hull_meV_per_atom": 0, "band_gap_eV": 0.91, "magnetic_order": "none"}, "notes_on_the_results": {"notes": ["With 2% less and more volume (steps of 0.02 in ln V), and the shape and atoms relaxed, the pressure changes by +0.77 and −0.71 GPa, which is a bulk modulus of 37.1 GPa. Each 1% of volume changes a by 0.19% and c by 0.62%.", "The r²SCAN gap changes by −4 meV when squeezed and by +2 meV when stretched, so dE/d ln V is 0.15 eV and dE/dP is −4.0 meV per GPa.", "The least direct gap changes by +73 meV when squeezed and by −78 meV when stretched, so its dE/d ln V is −3.78 eV and its dE/dP is 102.1 meV per GPa.", "A slope of under 1 eV in the volume is within the method's error, so even its sign is unsure.", "The remaining notes are on the crystal's structure and ground state.", "At its size, the gap in r²SCAN is typically 20 to 40% too narrow, by our tests, and can be under half the real one."]}, "run_times": {"this_property": ["r²SCAN relaxation in a fixed cell, 5 runs (6 atoms, 243 k-points): from 13 s (2 steps) to 26 s (4 steps) on 4 vCPUs (Intel Xeon), summing to 89 s.", "r²SCAN single point with band energies, 3 runs (6 atoms, bands at 34 k-points): from 10 s (72 k-points) to 12 s (243 k-points) on 4 vCPUs (Intel Xeon), summing to 33 s.", "Together these used 8.1 vCPU-minutes."]}}